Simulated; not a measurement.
{"formula": "La4AuTe3", "space_group": "Cmmm", "property": "magnetic ground state among collinear orders", "method": {"name": "r²SCAN+rVV10", "program": "dft", "known_error": "On metals with no moment on V to Ni or in an f shell in our tests, it told rightly whether a magnet has a net moment or is an antiferromagnet in 4 of 7, gave moments to 7 of 18 that have no magnetic order, and made weak magnets' moments several times too large. Its competing phases and elements may have used any of our builds. Put on one zero, their energies agreed within 0.13 meV per atom in nine of ten, but about one magnetic run in fifty ended in another state."}, "notes": ["The moments are spins alone, and a site's is that within a sphere whose radius is about 0.4 of its atom's shortest bond.", "A label such as La1 counts that element's sites, in the structure's order.", "The values with spin–orbit coupling rest on a further run, with no atom moved and the spins started along c. All the others leave it out."], "structure": {"cell": {"a": 9.249, "b": 12.893, "c": 4.42}, "sites": [["La", "4g", 0.2685, 0, 0], ["La", "4j", 0, 0.2544, 0.5], ["Au", "2c", 0.5, 0, 0.5], ["Te", "2d", 0, 0, 0.5], ["Te", "4e", 0.25, 0.25, 0]], "relaxed_in": "r²SCAN+rVV10", "starting_structure": "a calculated one from the Alexandria database"}, "values": {"magnetic_order": "ferromagnetic", "kind_of_order_is_decided_in_this_method": false, "net_moment_μB_per_formula_unit": 0.63, "magnetisation_T": 0.028, "site_moments_μB": {"La1": 0.05, "La2": 0.04, "Au": 0.04}, "spin_polarisation_at_fermi_level_percent": -21, "with_spin_orbit": {"net_spin_moment_μB_per_formula_unit": 0.47}, "without_it_on_the_same_k_points": {"net_spin_moment_μB_per_formula_unit": 0.25}}, "ground_state": {"method": "r²SCAN+rVV10", "program": "dft", "energy_above_hull_meV_per_atom": 23}, "notes_on_the_results": {"notes": ["The polarisation is averaged over about 0.1 eV, and is negative since it favours the minority spin.", "The magnetic order is undecided, since a rougher run with opposed spins, which are slight within the atomic spheres, ended near or below parallel spins and wasn't followed up. The values are for the lowest of the other states. The pairs that Te bridges at over 140° are La–Te–La at 6.40 to 6.65 Å (180°). DFT often gives a metal weak moments that the real one lacks, so this one's may not be real.", "No state is clearly lower than this one, of those found from seven collinear starts. One rougher run, whose opposed spins are slight within the atomic spheres, ended 1.2 meV per La or Au atom above parallel spins, and isn't counted among the other states.", "Its states at the Fermi level have no value with spin–orbit coupling, since the ground state and the further runs with it and without it don't all have the same net moment, which may or may not be the coupling's doing."]}}